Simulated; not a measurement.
{"formula": "Li3CeU3Se8", "space_group": "R-3m", "property": "band gap", "method": {"name": "HSE06, without phonons or spin–orbit coupling", "program": "dft", "known_error": "In our tests HSE06 and r²SCAN disagreed on which magnets are half-metals, as on Co₂MnSi and Co₂FeSi, and we have no test of one spin's gap against measurement."}, "notes": ["HSE06 exaggerates a metal's splitting of the spins, and can make a half-metal of one that really has no such gap, or no moments.", "The calculation keeps the crystal's symmetry, so it could miss a gap that needs orbitals or charges to order, or atoms to pair.", "The remaining notes are on the crystal's structure and ground state.", "r²SCAN leaves the 4f electron of trivalent Ce at the Fermi level, which can make an insulator a metal. A partly filled 4f shell has several states in r²SCAN, and a calculation can end in one that is up to 0.1 eV per atom above the lowest.", "A partly filled 5f shell has several states in r²SCAN, and a calculation can end in one that is up to 0.1 eV per atom above the lowest, with another gap and another ranking of the magnetic orders.", "The ground state's moments on uranium are the spins alone, without the orbital moments that spin–orbit coupling brings. The real moments on uranium, and their order, may be quite different, or they may vanish.", "r²SCAN puts the filled 5f levels of uranium too high and the empty ones too low, which can close a gap, and then makes its magnetic order unreliable.", "r²SCAN+rVV10 can give a metal moments that are too large, or that the real one lacks, and can choose the wrong order."], "caution": "The crystal's structure or ground state is in some doubt; see the notes after the results.", "structure": {"cell": {"a": 8.348, "c": 19.167}, "sites": [["Li", "9d", 0.5, 0, 0.5], ["Ce", "3a", 0, 0, 0], ["U", "9e", 0.5, 0, 0], ["Se", "6c", 0, 0, 0.247], ["Se", "18h", 0.1643, 0.8357, 0.5817]], "relaxed_in": "r²SCAN+rVV10", "starting_structure": "a calculated one from the Alexandria database"}, "values": {"band_gap_eV": 0.0, "gap_of_one_spin_eV": 2.72}, "ground_state": {"method": "r²SCAN+rVV10", "program": "dft", "energy_above_hull_meV_per_atom": 62, "band_gap_eV": 0.0, "band_gap_with_spin_orbit_eV": 0.0, "magnetic_order": "ferromagnetic", "kind_of_order_is_decided_in_this_method": false}, "notes_on_the_results": {"notes": ["It is a half-metal in HSE06: the minority spin has a gap of 2.72 eV, with the Fermi level about 1.7 eV above the gap's lower edge.", "In r²SCAN+rVV10 it is a half-metal too.", "The remaining notes are on the crystal's structure and ground state.", "The magnetic order is undecided, since the lowest states are too close to rank with confidence.", "The magnetic order is in doubt, since the runs that ranked the orders may have filled the orbitals differently."]}, "run_times": {"this_property": ["HSE06 single point with band energies (15 atoms, 50 k-points, bands at 6 k-points, spin-polarised): 66 min on 16 vCPUs (Intel Xeon).", "PBEsol+U single point, 5 runs (15 atoms, 9 k-points, spin-polarised): 15 s to 2.2 min each on 4 vCPUs, summing to 4.3 min.", "PBEsol+U search for the lowest filling of the orbitals (15 atoms, 9 k-points, spin-polarised, light settings): 43 s on 4 vCPUs (Intel Xeon).", "HSE06 single point with band energies, with its SCF unconverged, 6 runs (15 atoms, 50 k-points, bands at 6 k-points, spin-polarised): 2.2 to 16 min each on 32 vCPUs, summing to 38 min.", "Together these used 38 vCPU-hours."]}}